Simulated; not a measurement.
{"series": "Li through openings in monolayer InSe", "what_changes": "the opening", "about": "These values are gathered from the members' own records, and the series may have further members that aren't given here. A pair of members is compared in the methods that have both. The methods disagree on it if two put it in opposite orders, each by more than any stated margin, and it's otherwise too close to tell if one is within that margin. Signs are counted likewise. A percentage is null where the mean size is within the margin. Agreement between methods doesn't show that they're right.", "quantities": [{"quantity": "the barrier for one neutral atom to pass through, from where it lands on the upper face (0 where it falls into the opening; a low one can hide a deep trap, as it leaves out the energy to get away), in eV", "methods_and_checks": ["Plane-wave PAW DFT in our DFT code, on a neutral, free-standing sheet. r²SCAN+rVV10 (in TaS₂ and NbS₂, rev-vdW-DF2) relaxed the minima and paths, which the learned potential PET-MAD-S 1.6 proposed, and the other functionals are single points at its structures. The barriers are unchecked, as we found no measured one for a metal's passage through a known opening. Against related measurements, mostly on supported sheets or bulk crystals, r²SCAN+rVV10 missed two of our marks. Taking a top under the free atom's energy plus 0.3 eV as passable, it gave 4 of 5 reported outcomes (3 of them inferred with DFT's help), but not the only one that was blocked, Au at bilayer silica. For K on graphene it gave a binding 46% (0.46 eV) stronger, and a height just over 7% lower, than those on graphite, against marks of 25% and 7%. It met our marks on 6 bond lengths in graphene's holes (1.2% off on average; 4 are EXAFS fits of N-doped carbon powders) and on adatoms' sites and magnetism (5 of 6 right, but not Co's site). The search can miss a lower path or minimum. A second one, with other random starts and twice the effort, moved 5 of 58 random cases' barriers by over 0.1 eV: one down by 0.4 eV (53%), and four up by 8 to 14%. Another learned potential led DFT to a barrier over 0.1 eV lower in 2 of 27 (by 4 to 5%), and to such a deeper minimum in 1 of 28 (by 7% of its binding). Cells about twice as large moved 10 barriers by 0.05 eV on average (1.5% of their mean, but 45% of the smallest), and their binding energies by up to 7%, though the cases that depend most on the k-mesh weren't among them. In 4 cases VASP, on the same structures, differed by up to 0.02 eV in the barrier (at most 8%) and up to 0.13 eV in the binding energy (29% of that one)."], "members": [{"member": "no defect", "note": "The finer k-mesh moved r²SCAN+rVV10's binding energy from 1.87 to 1.59 eV, so it probably depends on the cell's size too. On that mesh the guest leaves a band partly filled, which at this coverage costs an energy that a lone atom wouldn't pay.", "r²SCAN+rVV10": 1.16, "HSE06+rVV10": 1.1, "rev-vdW-DF2": 1.1, "RPBE": 1.14}, {"member": "one Se vacancy in the upper face", "r²SCAN+rVV10": 1.18, "HSE06+rVV10": 1.15, "rev-vdW-DF2": 1.1, "RPBE": 1.12}], "agreement": {"margin": 0.1, "all methods": {"on_each_member's_sign": {"agree": 2, "disagree": 0}, "on_each_pair's_order": {"agree": 0, "disagree": 0, "too_close_to_tell": 1}}, "HSE06+rVV10 against r²SCAN+rVV10": {"on_each_member's_sign": {"agree": 2, "disagree": 0}, "on_each_pair's_order": {"agree": 0, "disagree": 0, "too_close_to_tell": 1}, "mean_difference": -0.045, "mean_absolute_difference_as_percent_of_the_mean_size": 3.8, "mean_absolute_difference_in_changes_between_members_as_percent_of_their_mean_size": null}, "rev-vdW-DF2 against r²SCAN+rVV10": {"on_each_member's_sign": {"agree": 2, "disagree": 0}, "on_each_pair's_order": {"agree": 0, "disagree": 0, "too_close_to_tell": 1}, "mean_difference": -0.07, "mean_absolute_difference_as_percent_of_the_mean_size": 6.0, "mean_absolute_difference_in_changes_between_members_as_percent_of_their_mean_size": null}, "RPBE against r²SCAN+rVV10": {"on_each_member's_sign": {"agree": 2, "disagree": 0}, "on_each_pair's_order": {"agree": 0, "disagree": 0, "too_close_to_tell": 1}, "mean_difference": -0.04, "mean_absolute_difference_as_percent_of_the_mean_size": 3.4, "mean_absolute_difference_in_changes_between_members_as_percent_of_their_mean_size": null}}}, {"quantity": "the atom's binding energy in the deepest minimum that was found at the opening with the sheet's atoms in their places, from the free atom (positive where it binds), in eV", "methods_and_checks": ["Plane-wave PAW DFT in our DFT code, on a neutral, free-standing sheet. r²SCAN+rVV10 (in TaS₂ and NbS₂, rev-vdW-DF2) relaxed the minima and paths, which the learned potential PET-MAD-S 1.6 proposed, and the other functionals are single points at its structures. The barriers are unchecked, as we found no measured one for a metal's passage through a known opening. Against related measurements, mostly on supported sheets or bulk crystals, r²SCAN+rVV10 missed two of our marks. Taking a top under the free atom's energy plus 0.3 eV as passable, it gave 4 of 5 reported outcomes (3 of them inferred with DFT's help), but not the only one that was blocked, Au at bilayer silica. For K on graphene it gave a binding 46% (0.46 eV) stronger, and a height just over 7% lower, than those on graphite, against marks of 25% and 7%. It met our marks on 6 bond lengths in graphene's holes (1.2% off on average; 4 are EXAFS fits of N-doped carbon powders) and on adatoms' sites and magnetism (5 of 6 right, but not Co's site). The search can miss a lower path or minimum. A second one, with other random starts and twice the effort, moved 5 of 58 random cases' barriers by over 0.1 eV: one down by 0.4 eV (53%), and four up by 8 to 14%. Another learned potential led DFT to a barrier over 0.1 eV lower in 2 of 27 (by 4 to 5%), and to such a deeper minimum in 1 of 28 (by 7% of its binding). Cells about twice as large moved 10 barriers by 0.05 eV on average (1.5% of their mean, but 45% of the smallest), and their binding energies by up to 7%, though the cases that depend most on the k-mesh weren't among them. In 4 cases VASP, on the same structures, differed by up to 0.02 eV in the barrier (at most 8%) and up to 0.13 eV in the binding energy (29% of that one)."], "members": [{"member": "no defect", "note": "The finer k-mesh moved r²SCAN+rVV10's binding energy from 1.87 to 1.59 eV, so it probably depends on the cell's size too. On that mesh the guest leaves a band partly filled, which at this coverage costs an energy that a lone atom wouldn't pay.", "r²SCAN+rVV10": 1.59, "HSE06+rVV10": 1.53, "rev-vdW-DF2": 1.79, "RPBE": 1.44}, {"member": "one Se vacancy in the upper face", "r²SCAN+rVV10": 2.45, "HSE06+rVV10": 2.37, "rev-vdW-DF2": 2.33, "RPBE": 2.08}], "agreement": {"margin": 0.1, "all methods": {"on_each_member's_sign": {"agree": 2, "disagree": 0}, "on_each_pair's_order": {"agree": 1, "disagree": 0}}, "HSE06+rVV10 against r²SCAN+rVV10": {"on_each_member's_sign": {"agree": 2, "disagree": 0}, "on_each_pair's_order": {"agree": 1, "disagree": 0}, "mean_difference": -0.07, "mean_absolute_difference_as_percent_of_the_mean_size": 3.5, "mean_absolute_difference_in_changes_between_members_as_percent_of_their_mean_size": 2.3}, "rev-vdW-DF2 against r²SCAN+rVV10": {"on_each_member's_sign": {"agree": 2, "disagree": 0}, "on_each_pair's_order": {"agree": 1, "disagree": 0}, "mean_difference": 0.04, "mean_absolute_difference_as_percent_of_the_mean_size": 7.9, "mean_absolute_difference_in_changes_between_members_as_percent_of_their_mean_size": 37.2}, "RPBE against r²SCAN+rVV10": {"on_each_member's_sign": {"agree": 2, "disagree": 0}, "on_each_pair's_order": {"agree": 1, "disagree": 0}, "mean_difference": -0.26, "mean_absolute_difference_as_percent_of_the_mean_size": 12.9, "mean_absolute_difference_in_changes_between_members_as_percent_of_their_mean_size": 25.6}}}]}